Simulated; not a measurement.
{"material": "amorphous SiO₂/largely crystalline HfO₂ with an oxide layer of Y", "family": "dipole layers between amorphous silica and largely crystalline hafnia", "design": {"dopant": "Y", "codopant": null, "share": 50}, "added_cations_1e14_per_cm2": {"Y": 7.26}, "method": "Learned potentials made this structure. NEP89 quenched the two films, and PET-MAD relaxed them, and then, with every mass set to 25 u, melted the middle of the stack at 5000 K, held it at 3200 K for 4.5 ps, cooled it to 1400 K in 9 ps and then to 100 K, and relaxed it. r²SCAN at 500 eV (PAW, Γ point, dipole correction) then relaxed it for up to 12 steps, towards 0.12 eV/Å. Atoms tagged 0 stayed where the potentials put them, and those tagged 2 moved as one body. The undoped stacks' and crystalline oxides' values were calculated beforehand in the DFT code, with the same PAW files. A threshold shift is the vacuum step of a blank, which is the same stack with a layer of HfO₂, less this stack's.", "check_against_measurements": "This method missed its check: for six elements, differences between mean shifts were 0.32 V off, where 0.25 was allowed and predicting no change gives 0.44. That supports a large change's direction, and not its size. The other quantities are unchecked. Measured with Y alone, in other stacks: −0.14 V for 0.1 nm of its oxide, and −0.22 V for 0.7 nm (Zheng et al., IEEE Transactions on Electron Devices, 2022).", "limits": "There is no silicon channel, gate metal or fixed charge, and the layer was put at the interface by hand. The potentials have no explicit long-range electrostatics. PET-MAD's energies favour large dipoles more than r²SCAN's do, so it probably exaggerates differences between layers. The slab's free faces can set its gap. The melt's height is fixed by an assumed volume for each oxide, which the added thickness mostly repeats.", "note": "This is one small glass. Its step scatters from glass to glass by 0.6 to 1.2 V, depending on the layer, so only the mean of many is a prediction. A state's shares are as the DFT code divides it among the atoms, and another division would give other shares.", "zero_of_the_shifts": "The blank only adds HfO₂ to HfO₂, which should shift nothing, yet its vacuum step lies 0.26 ± 0.05 V from that of the stack with no layer, for an unknown cause. So the zero of these shifts is unsure by about that much, and those from the blank were mostly more negative than the measured ones.", "threshold_shift_of_all_cells_V": {"mean": -0.468, "standard_error": 0.07, "cells": 128, "mean_from_the_stack_with_no_layer": -0.203}, "r2SCAN": {"vacuum_step_hafnia_less_silica_eV": -1.544, "slab_gap_eV": 3.967, "highest_filled_state_shares": {"Si": 0.05, "O": 0.95, "Hf": 0.0, "Y": 0.01}, "lowest_empty_state_shares": {"Si": 0.0, "O": 0.44, "Hf": 0.56, "Y": 0.0}, "threshold_shift_V": 0.004, "largest_force_left_eV_per_angstrom": 0.076, "dopants": {"Y": {"effective_coordination_number": 5.52, "oxygen_bond_angstrom": 2.277, "share_of_its_oxygens_on_Si": 0.68, "share_of_its_oxygens_on_Hf": 0.38}}, "Si_O_Si_bridges": 39, "oxygens_on_one_Si": 18, "O_O_bonds": 0}, "structure_from_the_learned_potentials": {"cell_angstrom": [10.5, 10.5, 30.0], "elements": "Si O Si O O O O Si Si Si O Si Si O O O O O Si O O O Si Si O O Si O O Si Si O Si O O O O O Si O O Si O O O O O Si Si O O O O Si Si O O O O O O Si Si O O O O Si O Si O O O Hf Hf O Hf Hf O Hf Hf O O O O O O O O O Hf Hf Hf O O O O O O O Hf Hf Hf Hf O O O O Hf O O O Hf O O Hf O O O O O Hf O O O O O Hf O O O O Hf O Hf Hf Hf Hf O O O O O Hf O Y O Y O O O O Y O Y O O O O Y O Y Y Y", "tags": "11111001000011011001110101010110000100111000010100101100000111001011101122211121121121111122211112121112121211111212221211212212111211111211122111111111111111111111", "positions_angstrom": [[6.579, 6.114, 10.092], [2.613, 9.191, 12.224], [0.76, 3.492, 10.92], [3.348, 1.145, 12.755], [7.125, 0.46, 9.925], [4.228, 0.771, 6.331], [3.615, 0.023, 8.685], [0.586, 6.286, 10.387], [8.544, 1.323, 6.447], [1.654, 8.799, 6.951], [7.317, 7.693, 6.428], [6.32, 3.353, 6.483], [8.753, 7.413, 11.986], [6.668, 4.446, 10.164], [10.498, 6.438, 8.872], [7.486, 7.12, 10.983], [10.32, 7.41, 11.289], [3.289, 8.769, 6.782], [4.272, 9.977, 7.3], [8.214, 1.714, 14.72], [5.544, 6.264, 15.237], [6.862, 8.567, 16.271], [1.027, 1.058, 6.162], [5.662, 3.297, 9.553], [3.034, 5.487, 8.348], [5.444, 2.114, 10.676], [7.544, 6.204, 7.071], [2.261, 6.254, 10.602], [8.376, 9.32, 8.311], [2.203, 0.258, 12.01], [9.227, 5.85, 14.345], [3.107, 3.1, 7.457], [0.102, 6.146, 7.292], [7.594, 2.522, 5.898], [7.888, 10.376, 6.031], [7.083, 1.046, 12.487], [9.104, 5.886, 6.764], [1.35, 9.315, 8.493], [6.738, 1.614, 14.059], [9.638, 10.44, 10.309], [8.55, 6.065, 12.898], [2.081, 4.222, 7.992], [1.308, 1.248, 7.768], [0.946, 4.78, 6.985], [2.177, 1.953, 5.384], [10.152, 2.446, 11.315], [8.712, 1.345, 8.091], [6.148, 0.658, 11.158], [7.343, 9.203, 7.031], [6.665, 4.953, 6.49], [3.313, 6.126, 16.475], [1.139, 9.95, 5.904], [8.208, 6.771, 15.305], [3.606, 5.653, 9.846], [8.544, 0.18, 9.215], [5.803, 9.532, 7.423], [6.145, 2.661, 7.961], [0.892, 7.412, 6.643], [7.179, 6.339, 8.649], [9.026, 8.765, 12.827], [1.421, 3.632, 9.388], [6.656, 7.447, 15.044], [2.012, 0.276, 8.879], [4.918, 3.121, 5.646], [1.909, 3.539, 12.115], [10.025, 1.533, 5.802], [1.929, 0.712, 10.441], [3.918, 6.139, 14.946], [4.193, 4.077, 10.087], [3.613, 2.255, 6.157], [4.965, 6.504, 10.166], [5.2, 9.991, 11.54], [2.039, 9.584, 22.767], [9.045, 7.913, 23.897], [0.306, 5.476, 22.289], [0.219, 6.338, 20.304], [9.062, 2.554, 21.663], [7.29, 5.35, 18.442], [9.055, 4.487, 22.795], [3.824, 5.43, 18.37], [5.517, 7.754, 20.088], [7.296, 6.668, 24.025], [1.233, 3.144, 15.906], [7.248, 0.986, 21.491], [5.544, 1.521, 23.472], [5.474, 9.634, 18.767], [7.252, 8.9, 20.434], [9.444, 4.356, 14.882], [1.872, 4.341, 18.521], [3.996, 1.153, 17.613], [3.786, 0.185, 23.304], [7.288, 0.185, 23.316], [5.543, 7.921, 23.891], [3.825, 8.87, 20.518], [3.791, 3.537, 21.273], [8.978, 1.568, 19.779], [2.124, 1.731, 19.61], [3.798, 9.107, 24.607], [9.053, 9.709, 18.651], [9.046, 1.517, 23.488], [0.23, 0.43, 19.398], [2.142, 2.552, 17.561], [3.751, 0.25, 19.512], [3.806, 5.48, 22.288], [3.895, 6.186, 20.358], [2.045, 1.521, 23.47], [7.303, 6.191, 20.367], [2.034, 7.014, 22.091], [5.586, 2.699, 17.906], [3.764, 0.986, 21.46], [5.571, 1.665, 19.731], [0.216, 8.956, 20.437], [2.041, 2.574, 21.654], [5.556, 4.493, 22.784], [2.281, 6.982, 18.591], [0.285, 0.183, 23.315], [5.536, 7.013, 22.085], [3.796, 6.666, 24.028], [3.952, 9.348, 15.954], [0.291, 9.103, 24.616], [0.509, 9.033, 15.506], [7.344, 0.311, 19.492], [7.285, 9.106, 24.616], [0.293, 6.868, 16.948], [2.055, 4.491, 22.786], [0.296, 6.662, 24.034], [7.331, 3.541, 21.264], [7.311, 5.477, 22.287], [0.294, 3.586, 21.213], [6.927, 1.062, 17.562], [2.045, 9.719, 18.829], [5.545, 9.586, 22.755], [5.555, 10.111, 16.677], [0.269, 6.369, 14.143], [0.298, 5.61, 18.424], [8.983, 7.894, 20.183], [5.562, 2.598, 21.683], [2.042, 7.916, 23.896], [7.066, 3.798, 17.063], [9.226, 4.42, 18.224], [0.357, 1.033, 21.456], [9.049, 7.01, 22.089], [9.039, 9.58, 22.77], [2.011, 7.996, 20.248], [5.798, 2.878, 13.799], [9.099, 2.806, 16.473], [0.829, 0.242, 12.899], [4.112, 3.146, 12.509], [3.147, 7.45, 14.318], [5.6, 4.314, 19.121], [0.022, 4.947, 11.061], [0.302, 1.497, 17.686], [4.477, 9.374, 13.492], [8.666, 7.007, 18.405], [9.36, 0.705, 12.25], [3.469, 4.818, 14.088], [5.583, 6.717, 18.332], [5.828, 0.465, 14.826], [6.269, 8.174, 13.703], [1.251, 4.336, 14.146], [3.937, 3.658, 17.272], [0.842, 8.464, 13.404], [9.254, 8.417, 16.689], [2.212, 8.15, 16.595]]}, "structure_after_r2SCAN": {"cell_angstrom": [10.5, 10.5, 30.0], "elements": "Si O Si O O O O Si Si Si O Si Si O O O O O Si O O O Si Si O O Si O O Si Si O Si O O O O O Si O O Si O O O O O Si Si O O O O Si Si O O O O O O Si Si O O O O Si O Si O O O Hf Hf O Hf Hf O Hf Hf O O O O O O O O O Hf Hf Hf O O O O O O O Hf Hf Hf Hf O O O O Hf O O O Hf O O Hf O O O O O Hf O O O O O Hf O O O O Hf O Hf Hf Hf Hf O O O O O Hf O Y O Y O O O O Y O Y O O O O Y O Y Y Y", "tags": "11111001000011011001110101010110000100111000010100101100000111001011101122211121121121111122211112121112121211111212221211212212111211111211122111111111111111111111", "positions_angstrom": [[6.547, 6.14, 10.074], [2.522, 9.152, 12.057], [0.716, 3.449, 10.859], [3.344, 1.037, 12.721], [7.049, 0.449, 9.751], [4.228, 0.771, 6.331], [3.615, 0.023, 8.685], [0.574, 6.277, 10.377], [8.544, 1.323, 6.447], [1.654, 8.799, 6.951], [7.317, 7.693, 6.428], [6.32, 3.353, 6.483], [8.688, 7.425, 11.9], [6.633, 4.464, 10.166], [10.498, 6.438, 8.872], [7.41, 7.233, 10.903], [10.268, 7.414, 11.227], [3.289, 8.769, 6.782], [4.272, 9.977, 7.3], [8.218, 1.535, 14.458], [5.486, 6.12, 14.991], [6.84, 8.401, 16.0], [1.027, 1.058, 6.162], [5.647, 3.309, 9.526], [3.034, 5.487, 8.348], [5.408, 2.094, 10.602], [7.544, 6.204, 7.071], [2.245, 6.26, 10.6], [8.376, 9.32, 8.311], [2.153, 0.237, 11.96], [9.148, 5.692, 14.08], [3.107, 3.1, 7.457], [0.102, 6.146, 7.292], [7.594, 2.522, 5.898], [7.888, 10.376, 6.031], [7.027, 0.945, 12.303], [9.104, 5.886, 6.764], [1.35, 9.315, 8.493], [6.704, 1.478, 13.866], [9.558, 10.415, 10.372], [8.459, 5.985, 12.66], [2.081, 4.222, 7.992], [1.308, 1.248, 7.768], [0.946, 4.78, 6.985], [2.177, 1.953, 5.384], [10.054, 2.457, 11.237], [8.712, 1.345, 8.091], [6.086, 0.597, 10.985], [7.343, 9.203, 7.031], [6.665, 4.953, 6.49], [3.255, 5.966, 16.206], [1.139, 9.95, 5.904], [8.121, 6.545, 15.086], [3.585, 5.651, 9.847], [8.544, 0.18, 9.215], [5.803, 9.532, 7.423], [6.145, 2.661, 7.961], [0.892, 7.412, 6.643], [7.179, 6.339, 8.649], [8.984, 8.704, 12.842], [1.386, 3.625, 9.354], [6.61, 7.283, 14.792], [2.012, 0.276, 8.879], [4.918, 3.121, 5.646], [1.88, 3.392, 12.023], [10.025, 1.533, 5.802], [1.882, 0.758, 10.417], [3.869, 6.018, 14.692], [4.171, 4.074, 10.068], [3.613, 2.255, 6.157], [4.934, 6.509, 10.151], [5.121, 9.935, 11.332], [2.025, 9.34, 22.42], [9.031, 7.668, 23.55], [0.292, 5.232, 21.942], [0.189, 6.105, 19.974], [9.046, 2.318, 21.326], [7.282, 5.145, 18.085], [9.041, 4.242, 22.447], [3.81, 5.211, 18.051], [5.503, 7.53, 19.755], [7.282, 6.423, 23.678], [1.102, 3.123, 15.738], [7.235, 0.752, 21.147], [5.529, 1.276, 23.124], [5.456, 9.416, 18.465], [7.237, 8.667, 20.103], [9.395, 4.186, 14.552], [1.894, 4.124, 18.275], [3.985, 0.937, 17.288], [3.772, -0.059, 22.957], [7.273, -0.06, 22.969], [5.529, 7.677, 23.544], [3.808, 8.651, 20.192], [3.775, 3.304, 20.926], [8.965, 1.356, 19.433], [2.112, 1.512, 19.276], [3.784, 8.863, 24.26], [9.034, 9.492, 18.33], [9.032, 1.272, 23.14], [0.202, 0.208, 19.059], [2.127, 2.364, 17.272], [3.744, 0.034, 19.186], [3.792, 5.235, 21.94], [3.905, 5.955, 20.023], [2.031, 1.276, 23.122], [7.299, 5.955, 20.019], [2.02, 6.769, 21.743], [5.578, 2.501, 17.56], [3.745, 0.755, 21.122], [5.546, 1.458, 19.396], [0.192, 8.735, 20.102], [2.027, 2.34, 21.317], [5.542, 4.249, 22.437], [2.248, 6.749, 18.313], [0.271, -0.062, 22.967], [5.522, 6.768, 21.738], [3.781, 6.421, 23.681], [3.935, 9.135, 15.654], [0.277, 8.858, 24.269], [0.497, 8.932, 15.335], [7.332, 0.084, 19.156], [7.271, 8.861, 24.269], [0.291, 6.673, 16.646], [2.041, 4.246, 22.439], [0.282, 6.417, 23.687], [7.317, 3.306, 20.917], [7.297, 5.233, 21.94], [0.279, 3.347, 20.873], [6.907, 0.845, 17.255], [2.034, 9.493, 18.489], [5.531, 9.341, 22.408], [5.516, 9.921, 16.394], [0.164, 6.288, 13.933], [0.317, 5.393, 18.096], [8.965, 7.657, 19.849], [5.548, 2.362, 21.342], [2.028, 7.672, 23.549], [7.075, 3.582, 16.739], [9.234, 4.214, 17.904], [0.343, 0.795, 21.112], [9.034, 6.765, 21.742], [9.025, 9.336, 22.423], [1.988, 7.788, 19.94], [5.798, 2.775, 13.706], [9.168, 2.645, 16.197], [0.804, 0.224, 12.874], [4.093, 3.033, 12.416], [3.077, 7.291, 14.038], [5.595, 4.102, 18.77], [0.064, 4.938, 11.092], [0.311, 1.28, 17.359], [4.429, 9.223, 13.25], [8.655, 6.79, 18.071], [9.327, 0.756, 12.296], [3.448, 4.682, 13.864], [5.575, 6.513, 17.994], [5.81, 0.302, 14.583], [6.231, 8.004, 13.447], [1.208, 4.308, 13.955], [3.915, 3.45, 16.929], [0.798, 8.394, 13.244], [9.224, 8.217, 16.381], [2.172, 8.02, 16.39]]}, "run_times": ["melt and quench of 2 cells with the learned potential PET-MAD, 64 runs (164 atoms): 2,638 to 8,267 s each on 4 vCPUs (AMD EPYC, Intel Xeon).", "r²SCAN relaxation, 128 runs (164 atoms): 107 to 719 s each on 16 vCPUs (AMD EPYC, Intel Xeon).", "HSE06 single point, 4 runs (164 atoms): 399 to 619 s each on 16 vCPUs (AMD EPYC, Intel Xeon)."]}